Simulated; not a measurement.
{"reaction": "WOCl4(CO) → WOCl4 + CO", "what": "Loss of CO from carbonyltetrachlorooxotungsten as a neutral molecule, in the gas", "ligands": {"CO": "carbonyl"}, "about": "Each species is calculated as one uncharged molecule in vacuum, in its lowest form found, whatever its form in a real solid, liquid or vapour. Molecules are chosen to fill series, and some have never been made.", "series": ["Loss of L from WOCl4L as a neutral molecule, in the gas"], "method": {"program": "The DFT code, in Gaussian basis sets, with all electrons and scalar relativity (X2C).", "structures": "Shapes, conformers and spins were searched with the learned potential OrbMol-v2. The lowest few of each spin were then relaxed in PBE0-D3(BJ), which also gave the harmonic vibrations. That used x2c-TZVPPall on C and H, and the energies' basis on other atoms.", "energies": "Single points on those structures, each with a search for lower electronic states, in x2c-TZVPPall (quadruple zeta from K on) with added diffuse functions, and with no counterpoise correction. Open shells are unrestricted, and so is a singlet where that lowers it. Each species has the spin that is lowest in ωB97M-V, which is the main method. ωB97M(2) is a double hybrid.", "CCSD(T)": "On restricted Hartree–Fock orbitals, in x2c-TZVPPall, plus MP2's change on going to x2c-QZVPPall with added diffuse functions. Hf to Hg instead have cc-pwCVTZ-PP and cc-pwCVQZ-PP, with core potentials. The valence is correlated, with any shells just under it, and the rest is frozen. It isn't extrapolated to a complete basis.", "thermal_terms": "An ideal gas at 1 bar, of rigid rotors with PBE0-D3(BJ)'s unscaled harmonic vibrations. The entropy of modes under about 100 cm⁻¹ is damped by Grimme's formula. Only one conformer counts, so entropies and free energies of floppy molecules are rough. All the methods share these terms, and the spin–orbit shift.", "charges_and_bond_orders": "Intrinsic charges and spin populations come from the DFT code's own form of intrinsic atomic orbitals, and bond orders are Wiberg–Mayer indices in similar orbitals.", "spin_orbit_coupling": "Its shift is that of self-consistent two-component PBE0, in a triple-zeta basis with spin–orbit core potentials on heavy atoms. A light degenerate radical has its first-order lowering instead, and a free F, Cl or Br atom has its hydride's shift plus that lowering (an atom's from the DFT code's built-in PBE atom)."}, "check_against_measurements": "On 25 measured binding enthalpies of neutral ligands (mostly CO on transition metals, and amines and ethers on group 13), ωB97M-V is off by a mean of 13 kJ/mol (12%), and misses the marks that were set beforehand. Its changes between like molecules are 52% off, and 23 of the 27 clear ones have the right sign. The other methods' mean errors are PBE0-D3(BJ) 14% (a miss), r²SCAN-D4 17% (a miss), ωB97M(2) 27% (a miss), CCSD(T) 9.9% on 18. CCSD(T)'s leaves out 2 cases with a free Cu atom or opposed spins, withheld by a rule made after this check showed that such values can be far off.", "check_of_the_search": "Of 139 random reactions that were searched again, with 2.5 times the effort and other random starts, 0 of 263 species and 2 of 32 saddles came out over 4 kJ/mol lower. The largest fall in a barrier was 41 kJ/mol (13%). The reaction enthalpies moved by a mean of 0.1 kJ/mol (0.04%). That leaves out 1 whose repeat hadn't ended.", "products_less_reactants": {"enthalpy_at_298_K_kJ_per_mol": {"ωB97M-V": 24.2, "PBE0-D3(BJ)": 28.3, "r²SCAN-D4": 27.6, "ωB97M(2)": 29.4, "CCSD(T)": 24.7}, "agreement": "The 5 values agree on its sign. They span 5 kJ/mol, or 21% of ωB97M-V's.", "its_parts_kJ_per_mol": {"ωB97M-V electronic energy": 29.5, "spin–orbit shift": -0.5, "PBE0-D3(BJ) zero-point energy": -5.3, "heating to 298 K": 0.5}, "PBE0-D3(BJ)_entropy_at_298_K_J_per_mol_K": 140, "ωB97M-V_Gibbs_energy_at_1_bar_kJ_per_mol": {"298 K": -17, "500 K": -47, "700 K": -76}, "D3(BJ)_dispersion's_part_of_PBE0's_value_kJ_per_mol": 10.6}, "the_broken_bond_in_PBE0-D3(BJ)": {"ligand": "CO", "distances_Å": {"W–C": 2.568}, "bond_order": 0.21, "relaxed_force_constant_N_per_m": 24, "ligand's_intrinsic_charge_e": 0.06, "ligand's_Bader_charge_e": 0.02, "electronic_energy_to_part_the_unrelaxed_fragments_kJ_per_mol": 41, "their_relaxation_afterwards_kJ_per_mol": {"the rest": -7, "the ligand": 0}}, "ceilings_on_the_rate": {"method": "A rough ceiling, as no path was searched: the equilibrium constant, times the rate at which the two products would rejoin if every collision of hard spheres 5 Å across did so, and at most kT/h. A barrier to rejoining, a change of spin or the need to line up makes the real rate lower, perhaps by powers of ten. It's the forward rate alone, in the high-pressure limit, so a small molecule at a reactor's pressure can be far slower, and a surface far faster. The rates aren't checked against measurements, and an error of 10 kJ/mol changes one 8-fold at 300 °C. The methods share their entropies, whose error can be tenfold too, and isn't in the spread.", "200 °C": "In every method it's at the cap that kT/h sets, 10^13.0 per s, so the energies don't limit it.", "300 °C": "In every method it's at the cap that kT/h sets, 10^13.1 per s, so the energies don't limit it.", "400 °C": "In every method it's at the cap that kT/h sets, 10^13.1 per s, so the energies don't limit it."}, "species": [{"species": "WOCl4(CO)", "name": "carbonyltetrachlorooxotungsten", "formula": "CCl4O2W", "spin": "singlet", "starts_relaxed": {"by the learned potential": 32, "by DFT, until clearly higher": 6}, "in_PBE0-D3(BJ)": {"bonds_to_the_centre": [{"ligand": "O", "count": 1, "distances_Å": {"W–O": 1.665}, "bond_order": 1.97, "relaxed_force_constant_N_per_m": 992, "ligand's_intrinsic_charge_e": -0.39}, {"ligand": "Cl", "count": 4, "distances_Å": {"W–Cl": 2.298}, "bond_order": 0.85, "relaxed_force_constant_N_per_m": 217, "ligand's_intrinsic_charge_e": -0.29}, {"ligand": "CO", "count": 1, "distances_Å": {"W–C": 2.568}, "bond_order": 0.21, "relaxed_force_constant_N_per_m": 24, "ligand's_intrinsic_charge_e": 0.06}], "angles_degrees": {"C–W–Cl": [79], "C–W–O": [180], "Cl–W–Cl": [88, 158], "Cl–W–O": [101]}, "centre's_charge_e": {"intrinsic": 1.5, "Bader": 2.69}, "dipole_moment_D": 2.03, "highest_filled_level_eV": -8.88, "orbital_gap_eV": 4.1, "zero_point_energy_kJ_per_mol": 41.8, "entropy_at_298_K_J_per_mol_K": 441, "strongest_harmonic_infrared_bands_[cm⁻¹,km/mol]": [[138, 24], [259, 16], [376, 296], [1085, 117], [2278, 129]], "atoms_Å": "W 0.000 0.000 0.000; O -0.534 -1.161 -1.067; Cl -1.010 -0.702 1.941; Cl 1.941 -0.968 0.760; Cl 1.290 1.298 -1.389; Cl -1.666 1.568 -0.209; C 0.823 1.793 1.644; O 1.181 2.573 2.360"}}, {"species": "WOCl4", "name": "tetrachlorooxotungsten", "formula": "Cl4OW", "spin": "singlet", "starts_relaxed": {"by the learned potential": 16, "by DFT, until clearly higher": 3}, "in_PBE0-D3(BJ)": {"bonds_to_the_centre": [{"ligand": "O", "count": 1, "distances_Å": {"W–O": 1.662}, "bond_order": 1.98, "relaxed_force_constant_N_per_m": 1019, "ligand's_intrinsic_charge_e": -0.4}, {"ligand": "Cl", "count": 4, "distances_Å": {"W–Cl": 2.281}, "bond_order": 0.89, "relaxed_force_constant_N_per_m": 235, "ligand's_intrinsic_charge_e": -0.28}], "angles_degrees": {"Cl–W–Cl": [87, 152], "Cl–W–O": [104]}, "centre's_charge_e": {"intrinsic": 1.54, "Bader": 2.67}, "dipole_moment_D": 0.58, "highest_filled_level_eV": -8.94, "orbital_gap_eV": 4.01, "zero_point_energy_kJ_per_mol": 23.2, "entropy_at_298_K_J_per_mol_K": 383, "strongest_harmonic_infrared_bands_[cm⁻¹,km/mol]": [[154, 31], [264, 3], [391, 299], [411, 6], [1092, 89]], "atoms_Å": "W 0.000 0.000 0.000; O -0.677 -0.722 1.335; Cl -1.793 0.533 -1.306; Cl 0.365 -1.734 -1.436; Cl 2.242 -0.050 0.422; Cl 0.086 2.213 0.551"}}, {"species": "CO", "name": "carbon monoxide", "formula": "CO", "smiles": "[C-]#[O+]", "spin": "singlet"}], "run_times": ["search over shapes, conformers and spins, with the learned potential OrbMol-v2, 3 runs (2 to 8 atoms): 11 to 37 s each on 4 vCPUs (AMD EPYC, Intel Xeon).", "PBE0-D3(BJ) relaxations and vibrations, in the DFT code (8 atoms): 889 s on 8 vCPUs (AMD EPYC).", "single points in four functionals, with PBE0's charges and bond orders, in the DFT code (8 atoms): 88 s on 8 vCPUs (AMD EPYC).", "PBE0-D3(BJ) relaxations and vibrations, in the DFT code, 2 runs (2 to 6 atoms): 6 to 598 s each on 4 vCPUs (AMD EPYC).", "single points in four functionals, with PBE0's charges and bond orders, in the DFT code, 2 runs (2 to 6 atoms): 9 to 90 s each on 4 vCPUs (AMD EPYC).", "PBE0 single points without and with spin–orbit coupling, in the DFT code, 3 runs (2 to 8 atoms): 3 to 26 s each on 4 vCPUs (AMD EPYC).", "CCSD(T) in a triple-zeta basis, and MP2 in a quadruple-zeta one, in the DFT code, 2 runs (6 to 8 atoms): 43 to 241 s each on 16 vCPUs (AMD EPYC, Intel Xeon).", "CCSD(T) in a triple-zeta basis, and MP2 in a quadruple-zeta one, in the DFT code (2 atoms): 3 s on 4 vCPUs (AMD EPYC).", "PBE0-D3(BJ) single points of the two unrelaxed fragments, in the DFT code (6 atoms): 25 s on 4 vCPUs (AMD EPYC)."]}